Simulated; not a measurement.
{"formula": "Ba3S4I2", "space_group": "C2/c", "property": "point defect", "of": {"defect": "F on I's site"}, "method": {"name": "HSE06 supercell at one k-point, with the atoms held where r²SCAN+rVV10 left them after a search in PBEsol, and corrected for its size", "program": "VASP 6.6.1, with our DFT code for the band gap and the permittivities, and pydefect 0.10.1 for the correction"}, "notes": ["Charges from +2 to −2 were calculated, in a supercell of 54 atoms whose images lie 10.1 Å apart. There, at one mean-value k-point, away from Γ, VASP relaxed 18 defect structures with PBEsol, and then, with r²SCAN+rVV10, the best at each charge that the defect held. A relaxation stops, often at its first step in the second functional, once it is predicted to gain under 4 meV more in the first or 8 meV in the second, and that gain is counted. One that runs out of steps may have up to 50 meV left. The size correction (after Kumagai and Oba) uses a static permittivity of 8.4 to 9.7 by axis.", "VASP then ran HSE06 on four of the defect's structures and on the perfect cell, with the atoms held. Those are the states that were stable in r²SCAN or might become so, and the hybrid hasn't tested any other charge. The valence-band top is the perfect cell's highest level, moved by r²SCAN's step from its k-point to the true top, and the gap of 3.3 eV is HSE06's by our DFT code. These values leave out spin–orbit coupling, which hardly changes the ground state's gap.", "An electron that might trap itself beside it wasn't sought.", "The remaining notes are on the crystal's structure and ground state.", "The gap in r²SCAN+rVV10 is typically 20 to 30% too narrow, by our tests."], "caution": "Some of these results are doubtful; see the notes after them.", "values": {"stable_charges": null, "transition_levels": null}, "structure": {"cell": {"a": 14.568, "b": 10.126, "c": 8.216, "beta": 101.91}, "sites": [["Ba", "4e", 0, 0.1776, 0.25], ["Ba", "8f", 0.1725, 0.4114, 0.7408], ["S", "8f", 0.0335, 0.4078, 0.9959], ["S", "8f", 0.2014, 0.2901, 0.4001], ["I", "8f", 0.1328, 0.0983, 0.9239]], "relaxed_in": "r²SCAN+rVV10", "starting_structure": "a calculated one from the Open Quantum Materials Database"}, "ground_state": {"method": "r²SCAN+rVV10", "program": "our DFT code", "energy_above_hull_meV_per_atom": 0, "magnetic_order": "none"}, "notes_on_the_results": {"notes": ["Its levels in HSE06 aren't settled, since the study in r²SCAN, with self-interaction taken out, traps a hole on it, and the hybrid binds it less than that study does, and by under 0.6 eV if at all, on a structure from that study.", "Counting from the valence-band top, the study from r²SCAN+rVV10's energies, in the same gap, has (+1/0) at 0.50 eV; (0/−2) at 1.97 eV. That study's energy at a charge of +1 isn't plain r²SCAN's, whose self-interaction tends to spread a carrier. The trapped hole's energy is taken from its orbital, as calculated in the same structure without that carrier. Not all of that study's levels are settled.", "These further numbers aren't settled. By HSE06's own states, at +1, 0, −1 and −2, (+1/0) lies 0.17 eV above the valence-band top, and (0/−2) lies 1.19 eV below the conduction-band bottom."], "on_the_method": {"known_error": "This sort of defect wasn't checked systematically, but donors' levels deeper than 0.1 eV were 0.3 eV from measured ones on average, and anion vacancies' 0.5 eV."}}, "run_times": {"this_property": ["Our DFT code, r²SCAN single point (18 atoms, 18 k-points): 14 s on 4 vCPUs (AMD EPYC).", "Our DFT code, r²SCAN single point (18 atoms, 72 k-points): 11 s on 16 vCPUs (AMD EPYC).", "Our DFT code, r²SCAN single point with band energies, 3 runs (18 atoms, 18 k-points): from 10 s (bands at 17 k-points) to 17 s (bands at 68 k-points) on 16 vCPUs (AMD EPYC), summing to 41 s.", "Our DFT code, HSE06 single point with band energies (18 atoms, 18 k-points, bands at 2 k-points): 2.5 min on 32 vCPUs (AMD EPYC).", "Our DFT code, r²SCAN single point with band energies (18 atoms, 36 k-points, bands at 4 k-points): 23 s on 4 vCPUs (AMD EPYC).", "Our DFT code, r²SCAN DFPT Γ-point phonons, permittivity and Born charges with their ground state (18 atoms, 30 k-points, further k-points of its own for the field's response): 71 s on 16 vCPUs (AMD EPYC).", "pydefect, finite-size charge corrections, 42 runs: 2 to 7 s each on 4 vCPUs (AMD EPYC), summing to 2.9 min.", "Its runs, timed or not, include those on the perfect crystal, and the semilocal search for the defect's structures."]}}